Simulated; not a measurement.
{"formula": "Tl2AgAlF6", "space_group": "Fm-3m", "property": "effective masses", "method": {"name": "r²SCAN without spin–orbit coupling or phonons, as the bare bands' conductivity masses, averaged over each edge's carriers at 300 K", "program": "The DFT code and BoltzTraP2 26.3.1"}, "notes": ["The distance to the next band is the least at one k-point, among the states within 0.1 eV of the edge.", "Spin–orbit coupling on its heavy atoms can change the masses markedly.", "The remaining notes are on the crystal's structure and ground state.", "r²SCAN puts Cu's and Ag's filled d levels too high, so such a compound's gap is typically 1 to 2 eV too narrow, and can close.", "With spin–orbit coupling a gap in r²SCAN is usually too narrow, so it needn't be nearer the real one than the gap without."], "caution": "Some of these results are doubtful; see the notes after them.", "structure": {"cell": {"a": 8.486}, "sites": [["Tl", "8c", 0.25, 0.25, 0.25], ["Ag", "4a", 0, 0, 0], ["Al", "4b", 0.5, 0.5, 0.5], ["F", "24e", 0.2861, 0, 0]], "relaxed_in": "r²SCAN", "starting_structure": "a calculated one from the Open Quantum Materials Database"}, "values": {"electron_mass_mₑ": 0.58, "electron_density_of_states_mass_mₑ": 1.3, "effective_density_of_conduction_states_at_300_K_per_cm3": 3.6e+19, "conduction_bottom_at": "X", "distance_to_the_next_conduction_band_eV": 1.3, "hole_mass_mₑ": 11, "hole_density_of_states_mass_mₑ": 26, "effective_density_of_valence_states_at_300_K_per_cm3": 3.4e+21, "valence_top_at": "X", "distance_to_the_next_valence_band_eV": 0.0}, "ground_state": {"method": "r²SCAN", "program": "dft", "energy_above_hull_meV_per_atom": 0, "magnetic_order": "none"}, "notes_on_the_results": {"on_the_method": {"known_error": "We have no test on bands as narrow as its holes', whose masses depend strongly on the functional, and whose real carriers often hop as small polarons."}}, "run_times": {"this_property": ["r²SCAN single point with band energies, 5 runs (10 atoms, 4×4×4 k-mesh): from 5 s (bands at 1 k-point) to 12 s (bands at 67 k-points) on 4 vCPUs, summing to 44 s.", "r²SCAN single point with band energies, 2 runs (10 atoms, 4×4×4 k-mesh, bands at 320 k-points): 8 to 10 s each on 16 vCPUs (AMD EPYC).", "BoltzTraP2, band interpolation and Boltzmann transport (10 atoms, 3 bands, 219 irreducible k-points): 12 s on 4 vCPUs (Intel Xeon).", "Together these used 8.5 vCPU-minutes."]}}